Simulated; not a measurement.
{"formula": "La6Rh2In", "space_group": "C2/m", "property": "plasma frequency and Fermi velocity", "method": {"name": "r²SCAN", "program": "The DFT code and BoltzTraP2 26.3.1", "known_error": "In our tests on 28 metals, its plasma frequencies missed the measured ones by 13% in the median and were mostly too high, most of all in the magnets Fe and FeSn, at 1.7 and 2.6 times the measured."}, "notes": ["BoltzTraP2 interpolated the bands from 1573 irreducible k-points. The sums over the Fermi surface are at 300 K, without spin–orbit coupling. The plasma frequency is Drude's, unscreened. All electrons are taken to have one mean free path λ, which isn't calculated. Correlations that make electrons heavier are left out."], "structure": {"cell": {"a": 11.089, "b": 5.153, "c": 9.409, "beta": 96.36}, "sites": [["La", "4i", 0.0856, 0, 0.3616], ["La", "4i", 0.3012, 0, 0.8887], ["La", "4i", 0.3937, 0, 0.3288], ["Rh", "4i", 0.2583, 0, 0.6177], ["In", "2a", 0, 0, 0]], "relaxed_in": "r²SCAN", "starting_structure": "a calculated one from the Alexandria database"}, "values": {"plasma_frequency_eV": 2.78, "rms_fermi_velocity_1e5_m_per_s": 3.44, "resistivity_times_mean_free_path_1e-16_ohm_m2": 23.2, "lowest_plasma_frequency_eV": 2.7, "highest_plasma_frequency_eV": 2.89, "resistivity_times_mean_free_path_along_best_axis_1e-16_ohm_m2": 21.6, "resistivity_times_mean_free_path_along_worst_axis_1e-16_ohm_m2": 25.3}, "ground_state": {"method": "r²SCAN", "program": "dft", "energy_above_hull_meV_per_atom": 60, "magnetic_order": "none"}, "notes_on_the_results": {"notes": ["The plasma frequency is 2.89 eV along b, 2.74 at 2° from a and 2.70 at 2° from the normal to the ab plane, with a root mean square of 2.78. On their own k-mesh, these sums have 0.74 states per eV and atom at the Fermi level.", "The resistivity times λ is 21.6 × 10⁻¹⁶ Ω m² along b, 23.0 at 6° from a and 25.3 at 6° from the normal to the ab plane, with a harmonic mean of 23.2."]}, "run_times": {"this_property": ["r²SCAN single point with band energies, 7 runs (9 atoms, 180 k-points): from 17 s (bands at 86 k-points) to 56 s (bands at 1,573 k-points) on 16 vCPUs (AMD EPYC), summing to 3.4 min.", "BoltzTraP2, band interpolation and Boltzmann transport, 4 runs (9 atoms): from 3 s (6 bands, 86 irreducible k-points) to 12 s (7 bands, 1,573 irreducible k-points) on 4 vCPUs (AMD EPYC), summing to 22 s.", "Together these used 56 vCPU-minutes."]}}